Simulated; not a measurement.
{"formula": "Sc2IrPtAl4", "space_group": "Amm2", "property": "relaxed structure and formation energy", "method": {"name": "r²SCAN", "program": "dft", "known_error": "On alloys and other crystals with few anions or none in our tests, it missed measured formation enthalpies by 0.05 eV per atom and volumes by 1.5% on average. Its competing phases and elements may have used any of our builds. Put on one zero, their energies agreed within 0.13 meV per atom in nine of ten, but about one magnetic run in fifty ended in another state."}, "notes": ["A learned potential took the relaxation's first steps, and DFT finished it. No distortion of lower symmetry was looked for, except any that an order of spins or orbitals brings, so the crystal may be unstable against one.", "The values with spin–orbit coupling rest on a further run, with no atom moved. All the others leave it out.", "The hull is built from a list of measured and predicted phases of these elements, in the same method. Most of those were relaxed by a learned potential and then loosely by DFT, which in a few left the potential's cell as it was.", "In our tests the cohesive energies of 22 transition metals missed by 0.4 eV per atom on average, and a compound carries its elements' errors in proportion.", "The states at the Fermi level are averaged over about 0.1 eV.", "A label such as Sc1 counts that element's sites, in the structure's order.", "The formation energy is relative to hcp Sc (ferromagnetic in r²SCAN, unlike the real metal; the moments lower that metal by about 40 meV per Sc atom), fcc Ir, fcc Pt and fcc Al.", "Our list of phases has no other structure of this formula, so none was compared."], "values": {"formation_energy_eV_per_atom": -0.977, "energy_above_hull_meV_per_atom": 40, "cohesive_energy_eV_per_atom": 5.38, "band_gap_eV": 0.0, "states_at_fermi_level_per_eV_per_atom": 0.52, "unenhanced_sommerfeld_coefficient_mJ_per_K2_per_mol_of_atoms": 1.22, "density_g_per_cm3": 7.03, "volume_Å3_per_atom": 17.27, "magnetic_order": "none", "formation_energy_with_spin_orbit_eV_per_atom": -0.973, "band_gap_with_spin_orbit_eV": 0.0, "states_at_fermi_level_with_spin_orbit_per_eV_per_atom": 0.49, "dimensions_of_bonding": 3, "is_polar": true, "nearest_neighbours_Å": {"Ir–Al": 2.51, "Pt–Al": 2.53, "Sc–Ir": 2.72, "Sc–Pt": 2.73}, "neighbours": {"Sc1": "3 Ir (1 at 2.72 and 2 at 2.96 Å) and 10 Al (4 at 3.01, 2 at 3.07 and 4 at 3.23 Å)", "Sc2": "3 Pt (1 at 2.73 and 2 at 2.95 Å) and 10 Al (4 at 3.03, 2 at 3.07 and 4 at 3.24 Å)", "Ir": "6 Al (2 at 2.51 and 4 at 2.56 Å) and 3 Sc (1 at 2.72 and 2 at 2.96 Å)", "Pt": "6 Al (2 at 2.53 and 4 at 2.57 Å) and 3 Sc (1 at 2.73 and 2 at 2.95 Å)", "Al1": "1 Pt at 2.53 Å, 2 Ir at 2.56 Å, 4 Al (1 at 2.72, 1 at 2.87 and 2 at 3.00 Å) and 5 Sc (2 at 3.03, 1 at 3.07 and 2 at 3.23 Å)", "Al2": "1 Ir at 2.51 Å, 2 Pt at 2.57 Å, 4 Al (1 at 2.76, 1 at 2.87 and 2 at 3.00 Å) and 5 Sc (2 at 3.01, 1 at 3.07 and 2 at 3.24 Å)"}, "shortest_distances_of_other_pairs_Å": {"Sc–Sc": 3.72}, "lowest_mixture_of_other_formulas": [{"formula": "Sc2Ir3Al9", "space_group": "Cmcm", "share_of_atoms": 0.438, "formation_energy_eV_per_atom": -0.897, "structure_is_by_analogy": true}, {"formula": "ScPtAl", "space_group": "Pnma", "share_of_atoms": 0.375, "formation_energy_eV_per_atom": -1.232, "structure_is_by_analogy": true}, {"formula": "Sc2IrAl3", "space_group": "P6_3/mmc", "share_of_atoms": 0.188, "formation_energy_eV_per_atom": -0.87, "structure_is_from": "OQMD"}], "energy_above_that_mixture_meV_per_atom": 40}, "structure": {"cell": {"a": 6.916, "b": 4.138, "c": 9.657}, "sites": [["Sc", "2a", 0, 0, 0], ["Sc", "2b", 0.5, 0, 0.1429], ["Ir", "2a", 0, 0, 0.2812], ["Pt", "2b", 0.5, 0, 0.8606], ["Al", "4c", 0.1966, 0, 0.715], ["Al", "4c", 0.3002, 0, 0.4273]], "relaxed_in": "r²SCAN", "before_relaxation": {"source": "a calculated one from the Open Quantum Materials Database", "space_group": "Amm2", "cell": {"a": 6.891, "b": 4.174, "c": 9.717}, "sites": [["Sc", "2a", 0, 0, 0], ["Sc", "2b", 0.5, 0, 0.1457], ["Ir", "2a", 0, 0, 0.2809], ["Pt", "2b", 0.5, 0, 0.8629], ["Al", "4c", 0.1973, 0, 0.7131], ["Al", "4c", 0.2993, 0, 0.431]]}}, "notes_on_the_results": {"notes": ["No lower state came from starting with parallel or opposed spins."]}, "run_times": {"relaxation_and_ground_state": ["The learned potential PET-MAD, first guess at the structure, which DFT may not use (8 atoms): 11 s on 4 vCPUs (Intel Xeon).", "r²SCAN single point, 8 runs (8 atoms): from 10 s (240 k-points, light settings) to 21 s (240 k-points, spin-polarised, light settings) on 4 vCPUs, summing to 2.1 min.", "r²SCAN single point, 4 runs (16 atoms, spin-polarised, light settings): from 12 s (120 k-points) to 21 s (150 k-points) on 16 vCPUs (AMD EPYC), summing to 60 s.", "r²SCAN relaxation (8 atoms, 288 k-points, 5 steps): 8 s on 16 vCPUs (AMD EPYC).", "r²SCAN single point with band energies (8 atoms, 320 k-points, bands at 286 k-points): 11 s on 16 vCPUs (AMD EPYC).", "r²SCAN single point with density of states (8 atoms, 144 k-points, 1,152-point k-mesh for the density of states): 18 s on 4 vCPUs (AMD EPYC).", "r²SCAN+SOC single point with density of states (8 atoms, 144 k-points, 1,152-point k-mesh for the density of states): 21 s on 16 vCPUs (AMD EPYC).", "Together these used 37 vCPU-minutes."]}}